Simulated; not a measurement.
{"step": "CH2C(C)C(C)CHCHC* → CH2C(C)CCHCHC* + C*", "face": "Ru(0001)", "about": "Part of a network of reactions for the thermal atomic layer deposition of Ru on itself. The slab was cut from the crystal at rev-vdW-DF2's lattice (a = 2.711, c = 4.276 Å), and is 6.4 Å thick, with its lowest 50% of atoms held. In rev-vdW-DF2's tests of this slab with Cl, CO and an adatom, a finer k-mesh than the energies' moved an energy of adsorption by up to 0.01 eV (0.5%), a wider cell (where the site was the same) by 0.01 eV (0.6%), and more held layers by 0.07 eV (3.3%), where the percentages are of those energies' mean size.", "method": "Plane-wave PAW DFT in our DFT code. rev-vdW-DF2 made the structures and vibrations, from starts that learned potentials proposed, and r²SCAN+rVV10, optB88-vdW and RPBE are single points on those structures. optB88-vdW is close kin to rev-vdW-DF2, so their agreement shows little, and RPBE has no dispersion, so it binds large fragments too weakly. A star marks what is adsorbed. Each fragment is alone in its cell on a clean face, where a film that grows is crowded and rough. Energies are electronic, with no zero-point energy unless they say so. The slab is Ru64, with its lowest 32 atoms held, in a cell of 1.02 nm² by 25 Å, with a dipole correction. Its k-mesh is 2×2 shifted for structures and 3×3 shifted for energies, which are extrapolated from a Gaussian smearing of 0.2 eV. Each energy had a search for lower electronic states. rev-vdW-DF2's also tested for a magnet, and the other methods have spin only where it found one. Wavenumbers are with the slab held still, so by the reduced mass the stretch of a bond to one of its atoms is too low, by up to about half where that atom is much the lighter. Reactants and products are each at their lowest found, and apart, from runs that aren't among those timed here. Atoms count as bonded within 1.22 times the sum of their covalent radii plus 0.1 Å, and hollows of different stacking aren't told apart.", "search": "The learned potential PET-MAD began 18 scans and 40 guesses with the bonds half made, and refined the lowest, which it also tried at 24 other places. Another learned potential climbed from 32 copies of the lowest tops. DFT tried 3 of the lowest paths, and a lower one may exist. Moves between sites and conformers are taken to be faster than the step. One calculator jumped between all these structures, which is the likely cause of any warning on its trajectory's energy.", "known_errors": ["Against 15 barriers of small molecules on Ru, Rh, Ir and NiAl, derived from measurements (three are those of functionals that match molecular beams, one of them RPBE), the mean absolute error was 0.41 eV (46% of the mean size) in rev-vdW-DF2, 0.50 (55%) in r²SCAN+rVV10, 0.35 (39%) in optB88-vdW and 0.16 (18%) in RPBE. On average rev-vdW-DF2 put the 7 from the gas 0.56 eV (77%) too low, the 5 splittings on the surface 0.29 eV (31%) too low and the 3 recombinations 0.28 eV (22%) too high. In rev-vdW-DF2, 29 differences between them of over 0.2 eV (0.87 on average) were 58% off, and 86% had the right sign. So rev-vdW-DF2 missed our pass mark (0.2 eV and 25%, with differences under 50% off and 85% right in sign). RPBE met it. Trends between faces are barely tested. No measured case had a halogen, a precursor or a large ligand, or was on Mo or a silicide.", "A random 162 steps were searched again on PET-MAD alone, about three times as hard and from another seed. In rev-vdW-DF2 its top was over 0.1 eV lower (about 14% of a typical barrier) in 24, and that much higher in 11. Only 10 of the lower ones were converged saddles that lead to the products, and those were at most 0.5 eV lower.", "As a test of the program alone, VASP made r²SCAN+rVV10 single points on the same structures for 1099 steps of smaller fragments without spin. Its barriers differed from our DFT code's by a mean 0.004 eV (0.6% of their mean size), and by at most 0.03."], "outcome": "The top is a saddle that was converged on DFT's forces, with a negative curvature along its mode. DFT relaxations from its two sides gave the structures before and after it. Those could stop at 0.05 eV/Å, so either may be a shelf and no true minimum.", "top_above_the_reactants_eV": {"rev-vdW-DF2": 1.32, "r²SCAN+rVV10": 1.33, "optB88-vdW": 1.35, "RPBE": 1.42, "range": "0.10 eV, 7% of their mean size (0.03 eV without RPBE)"}, "reaction_energy_eV": {"rev-vdW-DF2": 0.33, "r²SCAN+rVV10": 0.18, "optB88-vdW": 0.39, "RPBE": 0.47, "range": "0.29 eV, 85% of their mean size (0.21 eV without RPBE)", "signs": "agree"}, "rates": {"about": "By transition-state theory, at kT/h over the highest in free energy of the top and the two sides, with no tunnelling, diffusion or count of equivalent paths. Where two fragments meet, a constant is per site, and is to be multiplied by both coverages. The adsorbate's atoms vibrate harmonically on a rigid slab, with imaginary modes and those under 50 cm⁻¹ raised to that, which understates the entropy of what is loosely bound.", "°C": [200, 300, 400], "forward": {"rev-vdW-DF2_zero_point_change_to_the_top_eV": -0.07, "rev-vdW-DF2_prefactor_over_the_top_at_300_°C_per_s": "6.2e+12", "log10_rate_constant_per_s": {"rev-vdW-DF2": [-0.6, 1.8, 3.5], "r²SCAN+rVV10": [-0.7, 1.7, 3.4], "optB88-vdW": [-0.9, 1.6, 3.3], "RPBE": [-1.7, 0.9, 2.7], "range": [1.1, 0.9, 0.8], "range_without_RPBE": [0.3, 0.2, 0.2]}}, "backward": {"rev-vdW-DF2_zero_point_change_to_the_top_eV": 0.0, "rev-vdW-DF2_prefactor_over_the_top_at_300_°C_per_s": "4.1e+12", "log10_rate_constant_per_s": {"rev-vdW-DF2": [2.1, 3.9, 5.2], "r²SCAN+rVV10": [0.4, 2.6, 4.1], "optB88-vdW": [2.4, 4.2, 5.5], "RPBE": [2.5, 4.3, 5.5], "range": [2.1, 1.7, 1.4], "range_without_RPBE": [2.0, 1.6, 1.4]}}}, "in_rev-vdW-DF2": {"apart": {"CH2C(C)C(C)CHCHC*": "C to 3 Ru (×3); C to 1 Ru (×3)", "C*": "C to 3 Ru", "CH2C(C)CCHCHC*": "C to 3 Ru (×2); C to 1 Ru (×4); C to 2 Ru"}, "along_the_path": {"before": {"eV_against_the_top_on_the_structures_mesh": -1.31, "parting_C6–C7_Å": 1.45, "bonded": "C to 3 Ru (×3); C to 1 Ru (×3)"}, "top": {"eV_against_the_top_on_the_structures_mesh": 0.0, "parting_C6–C7_Å": 2.47, "bonded": "C to 3 Ru (×3); C to 1 Ru (×3)"}, "after": {"eV_against_the_top_on_the_structures_mesh": -0.28, "parting_C6–C7_Å": 2.78, "bonded": "C to 3 Ru (×4); C to 1 Ru (×4)"}}, "at_the_top": {"bonds_to_the_slab_Å": {"C1–Ru(s)": [2.01, 2.03, 2.06], "C6–Ru(s)": [2.09], "C7–Ru(s)": [1.87, 1.9, 2.02], "C8–Ru(s)": [2.11], "C9–Ru(s)": [1.99, 2.03, 2.09], "C10–Ru(s)": [2.34]}, "own_bonds_Å": {"C1–C2": 1.41, "C2–C4": 1.42, "C4–C6": 1.39, "C6–C8": 1.47, "C8–C9": 1.48, "C8–C10": 1.44}, "bader_charge_e": -1.69, "bader_charges_e": {"C1": -0.49, "C2": -0.02, "C4": -0.0, "C6": -0.17, "C7": -0.53, "C8": -0.06, "C9": -0.47, "C10": -0.15}, "work_function_eV": {"clean": 5.3, "with_it": 4.67}, "d_band_centre_of_the_bonded_atoms_when_clean_eV": -1.46, "largest_move_of_a_slab_atom_Å": 0.19, "wavenumbers_cm-1": "24i 173 200 247 285 349 366 409 422 442 484 501 553 584 604 616 663 704 723 739 855 879 916 968 1044 1124 1154 1205 1268 1324 1392 1430 2982 3043 3072 3077", "structure_Å": "C1 0.00 0.00 1.34; C2 -0.42 0.45 2.61; H3 0.27 0.95 3.30; C4 -1.75 0.11 2.97; H5 -2.16 0.35 3.96; C6 -2.46 -0.62 2.02; C7 -1.37 -2.65 1.14; C8 -3.82 -1.18 2.07; C9 -4.13 -2.41 1.32; C10 -4.95 -0.30 2.21; H11 -5.93 -0.75 2.42; H12 -4.80 0.72 2.58; Ru(s) 1.32 -0.85 0.08; Ru(s) -0.10 1.56 0.05; Ru(s) -1.48 -0.87 0.19; Ru(s) -2.83 -3.29 0.10; Ru(s) 0.02 -3.30 0.07; Ru(s) -4.21 -0.76 0.04; Ru(s) -5.56 -3.22 0.13"}}, "run_times": ["a search for a fragment's poses with the learned potential PET-MAD (76 atoms): 665 s on 16 vCPUs (AMD EPYC).", "a search for a step's saddles with the learned potential PET-MAD (76 atoms): 1,182 s on 16 vCPUs (AMD EPYC).", "rev-vdW-DF2 search for a saddle and its ends in our DFT code, with the learned potential PET-MAD choosing the steps, 2 runs (76 atoms): 643 to 862 s each on 16 vCPUs (AMD EPYC).", "rev-vdW-DF2 relaxation of a slab in our DFT code (64 atoms): 29 s on 16 vCPUs (AMD EPYC).", "rev-vdW-DF2 single point on a slab in our DFT code, with a search for lower electronic states, 3 runs (64 to 76 atoms): 18 to 368 s each on 16 vCPUs (AMD EPYC).", "r²SCAN+rVV10 single point on a slab in our DFT code, with a search for lower electronic states, 2 runs (64 to 76 atoms): 115 to 170 s each on 16 vCPUs (AMD EPYC).", "optB88-vdW single point on a slab in our DFT code, with a search for lower electronic states, 2 runs (64 to 76 atoms): 35 to 73 s each on 16 vCPUs (AMD EPYC).", "RPBE single point on a slab in our DFT code, with a search for lower electronic states, 2 runs (64 to 76 atoms): 31 to 85 s each on 16 vCPUs (AMD EPYC).", "searches for saddles and their ends with a learned potential, and not DFT (76 atoms): 22 s on one shared H100.", "rev-vdW-DF2 force constants of an adsorbate by finite differences in our DFT code, 2 runs (76 atoms): 689 to 763 s each on 16 vCPUs (AMD EPYC)."]}